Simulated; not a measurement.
{"formula": "Cs2NaCoCl6", "space_group": "Immm", "property": "barrier to an ion's migration", "of": {"ion": "Cl", "charge": -1, "mechanism": "vacancy", "path": "the easiest"}, "method": {"name": "r²SCAN+U+rVV10 (U = 2.3 eV on Co) in a supercell, on paths from nudged elastic bands in the learned potential PET-OMat", "program": "The DFT code, with UPET 0.3.1 and ASE 3.30 for the paths", "known_error": "For halide vacancies in seven simple salts in our tests, plain r²SCAN missed measured barriers by about 0.15 eV on average, and made the fluorides' too low; none of those tests was on a magnet."}, "notes": ["The barrier is the least energy, above the lowest form of one isolated vacancy, at which the hops that were found join into an endless path. The energy to make the vacancy, its binding to other defects, and zero-point motion are left out.", "The supercell has 80 atoms and repeats every 14.4 Å, with the crystal's lattice held. The vacancy is made by removing Cl⁻, against a uniform background charge, so no polaron goes with it.", "The potential's own figures and the size corrections come from structures that the learned potential PET-OMat relaxed and DFT didn't. The potential was trained on PBE, and has no notion of charge.", "Each energy has its own size correction, for the strain between the defect and its periodic copies, which the potential finds in a cell of 320 atoms.", "An element's sites are numbered in the order in which the structure lists them.", "The search follows a limited number of forms and hops, and can miss a lower path.", "Fixed settings of the search for hops, unless a run says otherwise: BFGS relaxes the defect's forms to 0.015 eV/Å or for 150 steps, whichever comes first. Each hop is first relaxed halfway along, in up to 5 of the roomiest ways past the atoms in between. Only hops that may bear on a barrier, and a few more, get a band, by one of those ways. Another way gets one only if its middle lies below that band's top, so a lower way can be missed. A band starts with 5 to 9 images between its ends, and has springs of 1 eV/Å² and the improved tangent. FIRE moves it to 0.3 eV/Å or for 25 steps, and then, with its top image climbing and looser limits for the others, to 0.04 eV/Å or for 80 steps. A band that passes a resting place is split there. A top image that hasn't settled is then moved on its own, by BFGS. A hop is given up if its ends relax to other places, if over 0.12 eV/Å is left on its top image, or if an atom jumps over 2.2 Å between images. In a larger cell BFGS relaxes each form and saddle to 0.01 eV/Å or for 110 steps, with a saddle kept from moving along its unstable mode, or along its band if none is found. It counts as lost there if its fastest atom's distance to one of its 4 nearest neighbours changes by over 0.3 Å. Any band still running 120 minutes into the search is stopped, and so is any relaxation at 180 minutes.", "Fixed settings of the denser bands in PET-OMat: up to 12 hops that still have no saddle, and may decide the easiest path or the barrier that was asked for, get such bands from two starts, and keep the lower. Those have 7 to 35 images between their ends, whatever number the run has set, and springs of 5 eV/Å². FIRE moves them whole for up to 250 steps, and only then do their top images climb, by BFGS. They are given up 220 minutes into the search, and in this potential the search's other two limits on time are 180 minutes longer than usual.", "Fixed settings of DFT's correction of a hop: it takes up to 10 quasi-Newton steps, which start from the potential's force constants and move no atom over 0.2 Å. They end once the next is predicted to change the energy by under 0.02 eV, or 0.06 after the last that is allowed, and that change is added. A saddle whose first forces reach 0.15 eV/Å (rms) is also tested by a step off it, if any step is left.", "The remaining notes are on the crystal's structure and ground state.", "In our tests on five chlorides and bromides, the gap in r²SCAN with a U was up to 1.5 eV too narrow.", "r²SCAN+U+rVV10 can choose the wrong magnetic order, or give one to a crystal that really has none.", "With a U, an order of the d orbitals can distort a crystal far more than it really does."], "caution": "Some of these results are doubtful; see the notes after them.", "values": {"barrier_eV": 0.77, "path_crosses_the_crystal": "in all three directions", "hops_calculated_in_DFT": [{"between": "Cl2 and Cl1", "length_Å": 3.87, "direction": "along ⟨111⟩", "saddle_above_the_lowest_form_eV": 0.77}, {"between": "Cl2 and Cl1", "length_Å": 3.87, "direction": "along ⟨1 −1 1⟩", "saddle_above_the_lowest_form_eV": 0.77}, {"between": "Cl2 and Cl2", "length_Å": 3.87, "direction": "along b", "saddle_above_the_lowest_form_eV": 0.79}, {"between": "Cl2 and Cl2", "length_Å": 3.87, "direction": "along a", "saddle_above_the_lowest_form_eV": 0.81}], "neighbours_of_the_moving_ion": {"at_the_limiting_saddle": "1 Na at 2.47 Å and 2 Cs at 3.18 Å", "nearest_other_atom_there": "Cl at 3.56 Å", "nearest_Na_there_had_they_not_moved": "2.17 Å", "nearest_Na_when_it_is_on_its_lattice_site": "1 at 2.73 Å"}, "size_correction_in_the_barrier_eV": -0.04, "by_the_learned_potential_alone": {"barrier_eV": 0.76, "energies_along_the_limiting_hop_without_size_correction_eV": [0.02, 0.22, 0.55, 0.73, 0.8, 0.74, 0.55, 0.22, 0.01], "limiting_hop_bows_by_Å": 0.0}}, "structure": {"cell": {"a": 7.197, "b": 7.238, "c": 10.266}, "sites": [["Cs", "4i", 0, 0, 0.2503], ["Na", "2b", 0, 0.5, 0.5], ["Co", "2d", 0.5, 0, 0.5], ["Cl", "4j", 0.5, 0, 0.2659], ["Cl", "8n", 0.2311, 0.2677, 0]], "relaxed_in": "r²SCAN+U+rVV10 (U = 2.3 eV on Co)", "starting_structure": "a calculated one from the Alexandria database"}, "ground_state": {"method": "r²SCAN+U+rVV10", "program": "dft", "energy_above_hull_meV_per_atom": 31, "magnetic_order": "antiferromagnetic"}, "notes_on_the_results": {"notes": ["Those differ slightly, which adds to the error of any difference between the runs, and can by itself fail a check.", "As the potential relaxes it, without DFT, the vacancy is lowest at Cl1. It is 0.01 eV higher at Cl2 and 0.01 eV higher at Cl2. In r²SCAN+U+rVV10, with the potential's correction for the cell's size, Cl2 is the lowest, and Cl2 is as low and Cl1 is 0.02 eV higher.", "The path also needs 1 other kind of hop, with a lower saddle, which this calculation left to the potential. The path that was followed crosses the crystal along c. With other hops, which only the potential followed here and puts no higher than the limiting one, a path crosses the crystal in the (1 −1 0) plane.", "The supercell's net moment is 0.0 μB with the vacancy at rest, and 0.0 at the saddle. Each was started from one pattern of spins, and other states of the spins or orbitals, which weren't searched, could shift the barrier.", "On the potential's vacancy and saddle, r²SCAN+U+rVV10 found forces of 0.21 eV/Å (rms). Relaxing them in r²SCAN+U+rVV10 moved atoms by up to 0.30 Å. That took 3 steps for the vacancy and 4 steps for the saddle.", "Of 22 candidate hops, the potential has a finished band for 9. With no correction for the cell's size, it has the limiting hop's top at 0.80 eV. The lowest hops that this calculation left to the potential are one from Cl2 to Cl2, of 3.33 Å along a, with its top at 0.27 eV; one from Cl2 to Cl1, of 3.37 Å along ⟨1 −1 1⟩, at 0.28 eV; one from Cl2 to Cl1, of 3.37 Å along ⟨111⟩, at 0.28 eV. Those with no finished band include one from Cl1 to Cl1, of 5.12 Å, whose roughly relaxed middle lies at 2.08 eV.", "Joining hops into one network in all three directions takes 0.77 eV, by a calculation that rests partly on structures which only the potential relaxed.", "To the potential this lattice is squeezed, with a mean pressure of 0.7 GPa, which can shift its own values. PET-OMat takes no spins as input, and learned mostly from parallel ones.", "In the supercell the potential has 0.79 eV for the saddle that limits its own easiest path, and on the same structures, with no atom moved, a second potential, MACE-MPA-0, has 0.75 eV.", "The remaining notes are on the crystal's structure and ground state.", "The crystal's structure is within 0.1 Å of space group Fm-3m.", "The crystal's relaxation began in space group Fm-3m with 10 atoms in the primitive cell, and didn't keep that symmetry."]}, "run_times": {"this_property": ["The learned potential PET-OMat, relaxations and nudged elastic bands for a vacancy's hops, then single points of the smaller cell in MACE-MPA-0 (79 atoms, at least 9 paths, minima and saddles relaxed again with 319 atoms): 6.1 min on 16 vCPUs (AMD EPYC).", "The learned potential PET-OMat, finite-difference Hessian to precondition DFT's steps, 7 runs (79 atoms): 37 to 75 s each on 4 vCPUs, summing to 7.4 min.", "r²SCAN+U+rVV10 single point, 10 runs (79 atoms, 1 k-point, spin-polarised, charged cell): 8.8 to 62 min each on 16 vCPUs, summing to 5.5 h.", "r²SCAN+U+rVV10 single point, 25 runs (79 atoms, 1 k-point, spin-polarised, charged cell): 35 s to 4.9 min each on 16 vCPUs, summing to 52 min.", "Together these used 104 vCPU-hours."]}}